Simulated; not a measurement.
{"formula": "FrK2Au3Bi2", "space_group": "R-3m", "property": "refractive index and optical absorption", "method": {"name": "r²SCAN with spin–orbit coupling, by independent particles, with the shift that would give HSE06's gap without the coupling, and without excitons, local fields or phonons", "program": "dft", "known_error": "In our tests it missed 15 measured gaps of compounds of Tl, Pb or Bi by 0.4 eV on average, mostly too low, and eight refractive indices were 4% too high."}, "notes": ["Each transition is smeared by 0.1 eV, which limits how well an onset is placed.", "The remaining notes are on the crystal's structure and ground state.", "Nearly all the compounds of Fr from which the hull is built are copies of like elements' compounds, so a missing competing phase is likelier than usual.", "Without spin–orbit coupling, the gap in r²SCAN+rVV10 of a compound of Pb, Bi or Po can be far wider than the real one, as it is in PbTe and Bi₂Te₃.", "With spin–orbit coupling a gap in r²SCAN+rVV10 is usually too narrow, so it needn't be nearer the real one than the gap without."], "values": {"refractive_index_at_long_wavelengths": 3.37, "electronic_permittivity": 11.4, "refractive_index_at_589_nm": 4.03, "refractive_index_at_589_nm_by_polarisation": {"across c": 4.11, "along c": 3.86}, "birefringence_at_long_wavelengths": 0.022, "birefringence_at_589_nm": 0.25, "abbe_number": null, "onset_of_direct_absorption_at_1_per_μm_eV": 1.08, "onset_above_band_gap_eV": 0.12, "onset_of_direct_absorption_at_10_per_μm_eV": 1.62, "direct_absorption_at_589_nm_per_μm": 38, "efficiency_of_an_ideal_solar_cell_0.5_μm_thick_by_direct_absorption_percent": 27.3}, "structure": {"cell": {"a": 6.359, "c": 22.23}, "sites": [["Fr", "3a", 0, 0, 0], ["K", "6c", 0, 0, 0.4233], ["Au", "9d", 0.5, 0, 0.5], ["Bi", "6c", 0, 0, 0.259]], "relaxed_in": "r²SCAN+rVV10", "starting_structure": "a guess, made by putting other elements into another crystal's structure, with its cell estimated from like compounds, by learned potentials and a fit to DFT's volumes"}, "ground_state": {"method": "r²SCAN+rVV10", "program": "dft", "energy_above_hull_meV_per_atom": 0, "magnetic_order": "none"}, "notes_on_the_results": {"notes": ["Every transition is moved up by 0.19 eV, which without the coupling would make the least direct gap 1.35 eV, as in HSE06. The coupling narrows r²SCAN's least direct gap by 0.37 eV, to 0.79 eV, which the shift makes 0.98 eV. It narrows r²SCAN's band gap by 0.20 eV, and the same change turns the 1.16 eV in HSE06 into 0.96 eV.", "Some polarisation reaches 1 per μm at 1.04 eV, and at 1.39 eV all of them do, a spread of 0.35 eV. By axis, it is first reached at 1.04 eV across c and 1.39 eV along c.", "Up to 8 eV, the mean ε₂, smoothed by 0.1 eV, has a peak of 17 at 2.5 eV.", "Light of 589 nm lies above the direct gap, so the index there is the real part of a complex one, which we haven't tested and which can change fast with the wavelength. The mean index doesn't rise from 656 nm to 486, where it is 4.40 and 3.40, so it has no Abbe number.", "Sunlight (AM1.5G) offers 50.4 mA/cm² above the band gap of 0.96 eV, of which a film 500 nm thick on a mirror, with no reflection at its front, absorbs 44.3. With only the radiative loss of a perfect absorber with that gap, a film's efficiency would be 27.3%.", "Without the coupling, by the same functional and shift, absorption would reach 1 per μm at 1.37 eV, which is 0.21 eV above its band gap of 1.16 eV; at 589 nm the absorption would be 36 per μm and the index 4.20; a film's efficiency would be 26.7%."]}, "run_times": {"this_property": ["r²SCAN single point, 2 runs (8 atoms): 7 s (36 k-points) and 12 s (196 k-points) on 4 vCPUs (AMD EPYC).", "r²SCAN single point with band energies, 3 runs (8 atoms, 108 k-points): from 13 s (bands at 25 k-points) to 29 s (bands at 69 k-points) on 4 vCPUs, summing to 64 s.", "HSE06 single point with band energies (8 atoms, 108 k-points, bands at 3 k-points): 37 s on 32 vCPUs (AMD EPYC).", "r²SCAN+SOC single point with band energies (8 atoms, 108 k-points, with a search for the band edges over many further k-points): 2.1 min on 16 vCPUs (Intel Xeon).", "r²SCAN+SOC single point with independent-particle optics (8 atoms, 196 k-points, 5,292-point k-mesh for the optics, 92 empty bands): 30 min on 32 vCPUs (Intel Xeon).", "r²SCAN single point with independent-particle optics (8 atoms, 196 k-points, 5,292-point k-mesh for the optics, 46 empty bands): 2.0 min on 16 vCPUs (AMD EPYC).", "r²SCAN single point with independent-particle optics (8 atoms, 196 k-points, 46 empty bands, k·p interpolation between the k-points): 2.8 min on 4 vCPUs (AMD EPYC).", "Together these used 17 vCPU-hours."]}}